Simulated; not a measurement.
{"formula": "Sr2ZnSbP", "space_group": "P2_1/m", "property": "point defect", "of": {"defect": "P vacancy"}, "method": {"name": "HSE06 supercell at one k-point, with the atoms held where r²SCAN+rVV10 left them after a search in PBEsol, and corrected for its size", "program": "VASP 6.6.1, with our DFT code for the band gap and the permittivities, and pydefect 0.10.1 for the correction", "known_error": "Seven anion vacancies' levels were 0.5 eV from measured ones on average."}, "notes": ["Charges from +3 to +1 were calculated, in a supercell of 50 atoms whose images lie 11.1 Å apart. There, at one mean-value k-point, away from Γ, VASP relaxed five defect structures with PBEsol, and then, with r²SCAN+rVV10, the best at each charge that the defect held. A relaxation stops, often at its first step in the second functional, once it is predicted to gain under 4 meV more in the first or 8 meV in the second, and that gain is counted. One that runs out of steps may have up to 50 meV left. The size correction (after Kumagai and Oba) uses a static permittivity of 12.8 to 18.1 by axis.", "A shallow level's depth isn't the hybrid's own, since the model takes its mass and permittivity from the study in r²SCAN.", "The remaining notes are on the crystal's structure and ground state.", "Without spin–orbit coupling, a narrow gap in r²SCAN+rVV10 of a compound of Sb, Te, Hg or Tl can be too wide as well as too narrow."], "caution": "Some of these results are doubtful; see the notes after them.", "structure": {"cell": {"a": 7.528, "b": 4.423, "c": 9.309, "beta": 106.76}, "sites": [["Sr", "2e", 0.1894, 0.25, 0.3951], ["Sr", "2e", 0.2263, 0.25, 0.9698], ["Zn", "2e", 0.5143, 0.25, 0.7379], ["Sb", "2e", 0.6901, 0.25, 0.3018], ["P", "2e", 0.8259, 0.25, 0.8234]], "relaxed_in": "r²SCAN+rVV10", "starting_structure": "a calculated one from the Alexandria database"}, "values": {"host_band_gap_eV": 0.99, "stable_charges": [1, 0], "further_charges_may_be_stable": true, "transition_levels": [{"charges": "+1/0", "above_valence_band_eV": 0.96, "below_conduction_band_eV": 0.03, "kind": "shallow donor"}]}, "ground_state": {"method": "r²SCAN+rVV10", "program": "our DFT code", "energy_above_hull_meV_per_atom": 9, "magnetic_order": "none"}, "notes_on_the_results": {"notes": ["VASP then ran HSE06 on two of the defect's structures and on the perfect cell, with the atoms held. Those are the states that were stable in r²SCAN or might become so, and the hybrid hasn't tested any other charge. The valence-band top is the perfect cell's highest level, moved by r²SCAN's step from its k-point to the true top, and the gap of 1.0 eV is HSE06's by our DFT code. These values leave out spin–orbit coupling, which narrows the ground state's gap by 0.03 eV.", "As the Fermi level rises through the gap, the defect's charge goes from +1 to 0. (+1/0) is shallow: no supercell had that charge, and a hydrogen-like model with a calculated band mass of 0.63 free-electron masses binds it by roughly 0.034 eV. No negative state was found to be stable in the gap.", "Counting from the valence-band top, the study from r²SCAN+rVV10's energies, in the same gap, has (+1/0) shallow, about 0.034 eV from the conduction-band bottom by a hydrogen-like model.", "At a charge of +1, its nearest Zn (at first 2.25 Å away) moves about 0.5 Å inwards.", "No run was made at a charge of 0, so a deeper state there isn't ruled out. No run was made at a negative charge, since the search stops where PBEsol shows no level of the defect's own for more electrons, so such a state isn't ruled out."]}, "run_times": {"this_property": ["Our DFT code, r²SCAN single point, 2 runs (10 atoms): 16 s (36 k-points) and 20 s (140 k-points) on 4 vCPUs (AMD EPYC).", "Our DFT code, r²SCAN single point with band energies (10 atoms, 72 k-points, bands at 134 k-points): 14 s on 16 vCPUs (AMD EPYC).", "Our DFT code, r²SCAN single point with band energies, 2 runs (10 atoms, 72 k-points): 12 s (bands at 16 k-points) and 14 s (bands at 15 k-points) on 4 vCPUs (AMD EPYC).", "Our DFT code, HSE06 single point with band energies (10 atoms, 48 k-points, bands at 1 k-point): 1.7 min on 16 vCPUs (Intel Xeon).", "Our DFT code, r²SCAN single point with band energies (10 atoms, 72 k-points, bands at 4 k-points): 16 s on 4 vCPUs (Intel Xeon).", "Our DFT code, r²SCAN DFPT Γ-point phonons, permittivity and Born charges with their ground state (10 atoms, 72 k-points, 216-point k-mesh for the density and further k-points of its own for the field's response): 2.6 min on 16 vCPUs (Intel Xeon).", "pydefect, finite-size charge corrections, 10 runs: 1 to 3 s each on 4 vCPUs, summing to 19 s.", "Its runs, timed or not, include those on the perfect crystal, and the semilocal search for the defect's structures."]}}